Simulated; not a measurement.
{"formula": "Ca2GeO4", "space_group": "I4/mmm", "property": "point defect", "of": {"defect": "interstitial O"}, "method": {"name": "r²SCAN supercell at one k-point, searched from several starting structures in PBEsol, corrected for its size, and set against HSE06's band edges", "program": "VASP 6.6.1, with our DFT code for the band edges and the permittivity, and pydefect 0.10.1 for the correction"}, "notes": ["Charges from +2 to −2 were calculated, in a supercell of 63 atoms whose images lie 9.8 Å apart. There, at one mean-value k-point, away from Γ, VASP relaxed 16 defect structures with PBEsol, and then, with r²SCAN, the best at each charge that the defect held. A relaxation stops, often at its first step in the second functional, once it is predicted to gain under 4 meV more in the first or 8 meV in the second, and that gain is counted. One that runs out of steps may have up to 50 meV left. The size correction (after Kumagai and Oba) uses a static permittivity of 12 to 25 by axis.", "The remaining notes are on the crystal's structure and ground state.", "A real form can lie above another if it is made at high pressure or temperature. DFT can also misrank two forms, as r²SCAN puts rutile above anatase, and hcp Co above bcc.", "The gap in r²SCAN is typically 20 to 30% too narrow, by our tests."], "caution": "Some of these results are doubtful; see the notes after them.", "values": {"host_band_gap_eV": 5.08, "stable_charges": [1, 0, -2], "further_charges_may_be_stable": true, "transition_levels": [{"charges": "+1/0", "above_valence_band_eV": 0.81, "below_conduction_band_eV": 4.27}, {"charges": "0/-2", "above_valence_band_eV": 2.74, "below_conduction_band_eV": 2.34}], "formation_energy_with_fermi_level_at_valence_band_top_eV": {"+2": 1.71, "+1": 1.43, "0": 2.24, "-1": 5.06, "-2": 7.73}, "formation_energy_with_fermi_level_in_mid_gap_eV": 2.24, "growth_for_these_energies": {"favours_the_defect": "most", "chemical_potentials_from_elements_at_0_K_eV": {"O": -1.1}, "in_equilibrium_with": ["the phases into which the crystal would decompose, in its place", "O₂ gas at 1000 K and 1 bar"]}, "opposite_growth": {"chemical_potentials_from_elements_at_0_K_eV": {"O": -3.26}, "in_equilibrium_with": ["the phases into which the crystal would decompose, in its place", "elemental Ge", "solid CaO from the Materials Project", "solid Ca₅Ge₃O₁₁ from the Materials Project"], "adds_to_formation_energy_eV": 2.16}, "unpaired_electrons": {"+1": 1, "0": 0, "-2": 0}, "capture_of_a_carrier": {"charge_before": -2, "captures": "hole", "zero_phonon_line_eV": 2.67, "relaxation_energy_eV": 1.36, "mean_phonon_energy_meV": 36, "huang_rhys_factor": 37.8, "classical_barrier_to_nonradiative_capture_eV": 0.32, "emission_peak_if_radiative_eV": 1.31, "emission_width_at_300_K_eV": 0.67}}, "structure": {"cell": {"a": 3.73, "c": 11.706}, "sites": [["Ca", "4e", 0, 0, 0.3543], ["Ge", "2a", 0, 0, 0], ["O", "4c", 0, 0.5, 0], ["O", "4e", 0, 0, 0.1614]], "relaxed_in": "r²SCAN", "starting_structure": "a calculated one from the Materials Project"}, "ground_state": {"method": "r²SCAN", "program": "our DFT code", "energy_above_hull_meV_per_atom": 99, "magnetic_order": "none"}, "notes_on_the_results": {"notes": ["Aligned by the mean electrostatic potential, HSE06's valence-band top lies 0.77 eV below r²SCAN's, and its conduction-band bottom 0.31 eV above r²SCAN's, whose gap is 4.01 eV with the supercell's settings. Unless it is said below, a deep level stays put while those edges move, so its depth changes by that edge's shift.", "The level (0/−2) takes more than one electron at once, but there the charge −1 lies 0.08 eV higher, so near that a negative U isn't shown.", "At a charge of −2, it has 4 Ca at 2.14 Å and 4 O at 2.61 Å. At a charge of 0, it has 1 O at 1.48 Å. At a charge of +1, with one unpaired electron and 55% of the atoms' spin on two O, it has 1 O at 1.40 Å.", "At a charge of +2 it or the atoms near it can rearrange, but the best such structure that was found misses being stable by 0.28 eV where it comes nearest: it has 2 O at 1.46 to 1.52 Å.", "These energies put the crystal 66 meV per atom above its competing phases of other formulas, so it is taken as level with them, which narrows the chemical potentials' range or fixes them. From its element at 0 K, whatever else that would form, it costs 1.10 eV less.", "At a charge of −2 the defect can capture a hole from the valence-band top, which frees 2.67 eV. The atoms then move, by 3.4 amu^½ Å in mass-weighted distance, and give 1.36 eV to phonons, so the emission peaks at 1.31 eV. Of that relaxation, 0.51 eV is the correction for the cell's size, mostly for the ions' polarisation beyond it. The motion and its forces are only those within the cell. By the forces that set off that motion, the phonons' mean energy is 36 meV, and so the Huang–Rhys factor is 38. That makes the band 0.52 eV wide at half its height in the cold, and 0.67 eV at 300 K. The two states' parabolas cross 0.32 eV up, which is the classical barrier to capture without light. Any error in HSE06's gap passes into these energies. This capture is at the level (−1/−2), 2.67 eV above the valence-band top and 2.42 eV below the conduction-band bottom. That isn't among the levels above, since the state at a charge of −1 misses being stable by 0.08 eV where it comes nearest. In that state, with one unpaired electron and 88% of the atoms' spin on two O, it has 4 O at 2.17 to 2.63 Å and 4 Ca at 2.19 to 2.45 Å. Stiff modes rule the phonons' mean energy, so the Huang–Rhys factor is a lower bound. The hole is taken from its band's edge, though by this method it first traps itself in this crystal, by 0.52 eV, which would lower the zero-phonon line by as much. In our tests in GaN, this method's emission peaks were 0.15 to 0.9 eV too low.", "O₂ is taken as no richer than at 1000 K and 1 bar, and all else is at 0 K. With the Fermi level less than 1.22 eV below the conduction-band bottom its energy is below zero, so it would form until it had pushed the Fermi level back. No growth is in equilibrium with so unstable a crystal. Its own atoms' chemical potentials are on average 0.07 eV higher than those that are used, and one element's may be many times that, which would shift the formation energies, but not the levels.", "Each charge's spin was chosen at a k-point that splits degenerate levels, and in PBEsol unless another came close there, so a higher one may be the true one. Only its likeliest places were calculated, so a lower one may have been missed. Only the nearest neighbours are listed, so longer bonds may be left out. HSE06 often makes so wide a gap too narrow, by a few tenths of an eV or, in the widest, by over 2 eV, so levels may lie further from one edge or both than is given, and one just inside the true gap may be missed. The edges' error also passes into the formation energies of charged states, and of those with a shallow or localised carrier.", "The remaining notes are on the crystal's structure and ground state.", "The crystal lies 99 meV per atom above another structure of this formula, a measured one (COD 2104154) in space group Pnma."], "on_the_method": {"known_error": "This sort of defect wasn't checked systematically, but donors' levels deeper than 0.1 eV were 0.4 eV from measured ones on average, and anion vacancies' 0.6 eV; formation energies were 0.5 eV off for Schottky and Frenkel pairs, nearly all in halides, and a like calculation of neutral oxygen vacancies was 0.8 eV off."}}, "run_times": {"this_property": ["Our DFT code, r²SCAN single point (7 atoms, 100 k-points): 5 s on 4 vCPUs (AMD EPYC).", "Our DFT code, HSE06 single point with band energies (7 atoms, 75 k-points, bands at 3 k-points): 16 s on 16 vCPUs (AMD EPYC).", "Our DFT code, r²SCAN single point with band energies (7 atoms, 243 k-points, bands at 4 k-points): 4 s on 4 vCPUs (AMD EPYC).", "Our DFT code, r²SCAN DFPT Γ-point phonons, permittivity and Born charges with their ground state (7 atoms, 100 k-points, further k-points of its own for the field's response): 20 s on 4 vCPUs (AMD EPYC).", "pydefect, finite-size charge corrections, 17 runs: 2 to 3 s each on 4 vCPUs (AMD EPYC), summing to 47 s.", "Its runs, timed or not, include those on the perfect crystal, and any on an element, but not those behind its hull of competing phases."]}}